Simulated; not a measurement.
{"step": "Si• + H₂ → Si–H + H", "site": "a dangling bond on Si, backed by three O", "place": "3.8 Å into the amorphous SiO₂ from interface 1, Si(001) under SiO₂", "stack": "SiO₂ on Si(001) (model 4)", "series": ["the step X• + H₂ → X–H + H (X is the site's own atom), at the dangling bonds in a stack of SiO₂ on Si(001) (model 4)"], "model": "The clean cell has 280 atoms and is 11.5 × 11.5 Å in the plane. It repeats 18 Å of Si and 16 Å of amorphous SiO₂, with no vacuum. In the plane the Si has r²SCAN's lattice constant (a = 5.444 Å). The film is one small, fully bonded network of about 2.2 g/cm³, which stands in for the glass. The channel's atoms with one, two and three bonds to O number 1, 5 and 6 at interface 1, and 3, 2 and 6 at interface 2. The cell is one of 48 networks that were annealed by switching bonds under a model of springs, with six H atoms on chosen sorts of site. The learned potential PET-MAD relaxed the lowest, and r²SCAN chose among eight for a low energy, a clean gap, a small field in the channel and a usual density. The cell was aged until 47 anneals and pushes with PET-MAD proposed nothing that r²SCAN put 0.01 eV lower. r²SCAN then relaxed its atoms and its period. A real interface has many local structures, and this is only one.", "method": "Plane-wave PAW DFT in our DFT code, with waves that fade out about a cutoff of 510 eV and end at 561, the one k-point (¼, ¼, ¼) and 0.01 eV of Gaussian smearing. A model of springs sketched routes for this step, with its possible partners and the sides from which they meet. A learned potential followed those, and proposed 2 routes. The meta-GGA r²SCAN took a single point at each one's top, and relaxed the ends of each, with all atoms free in a fixed lattice. It ran a climbing-image nudged elastic band of five inner images on 2 of them, and the one with about the lowest top is given, with a preference for the named bonds and for low ends. The screened hybrid HSE06 then relaxed that route's ends and band again. The values in the double range-separated hybrid HISS and the long-range corrected hybrid LC-ωPBE are single points on HSE06's structures. The values in r²SCAN+rVV10 and the GGA RPBE are single points on r²SCAN's structures. The periodic images of each stage's fitted dipole are removed by this study's own model of layered dielectrics. Every functional's start, top and end were solved with a search for lower electronic states. This is one step at one site of one model, and another mechanism can be lower. The energies have no vibrations, tunnelling or temperature.", "known_errors": "Against 10 measured activation energies of H₂'s reaction with dangling bonds and of the H's loss, with zero-point terms, HSE06 was 0.35 eV off on average (16% of their size). That missed our marks, but beat predicting no change between like cases. The others' mean misses were: HISS 0.36 eV (17%), r²SCAN 0.39 eV (18%). At the Si and Ge of a channel, its barriers counted from H₂ in the gas were on average 0.33 eV too low (21%), and its energies to free an H atom 0.48 eV too high (18%). Some of the measured barriers count from H₂ dissolved in the oxide, which could move that first error by 0.1 eV (6%) either way. Those are all in Si, SiGe, SiC or SiO₂, and no other material's, passivant's or step's energy was checked. In 162 cases drawn at random, a wider search from another seed found a top over 0.1 eV lower in r²SCAN for 11, by up to 1.05 eV (65% of its barrier). In 124 cases, VASP's r²SCAN barrier on the same structures differed by 0.01 eV on average (0.9%). A site alone was relaxed once from the clean stack's structure, with no search for lower forms. ", "conventions": "The reaction energy is the end's less the start's. Each is this route's own local minimum, with the reactants or the products side by side, and their lowest form can lie well under it. Atoms keep their numbers in the clean stack, but for added ones and the site's own H, which follow those, and z runs across the layers. Each near atom is given in one periodic image, so a bond may cross the cell's edge. An IAO charge is an atom's charge in our DFT code's intrinsic atomic orbitals.", "bonds_in_HSE06": {"broken": ["H281–H282"], "formed": ["Si123–H281"]}, "barrier_eV": {"HSE06": 0.41, "HISS": 0.42, "LC-ωPBE": 0.44, "r²SCAN": 0.4, "r²SCAN+rVV10": 0.41, "RPBE": 0.51}, "reverse_barrier_eV": {"HSE06": 0.16, "HISS": 0.25, "LC-ωPBE": 0.26, "r²SCAN": 0.12, "r²SCAN+rVV10": 0.12, "RPBE": 0.08}, "reaction_energy_eV": {"HSE06": 0.24, "HISS": 0.17, "LC-ωPBE": 0.18, "r²SCAN": 0.29, "r²SCAN+rVV10": 0.28, "RPBE": 0.43}, "eV over the neutral dangling bond alone and H₂ in the gas": {"start": {"HSE06": 0.15, "HISS": 0.14, "LC-ωPBE": 0.2, "r²SCAN": 0.1, "r²SCAN+rVV10": 0.01, "RPBE": 0.31}, "top": {"HSE06": 0.56, "HISS": 0.55, "LC-ωPBE": 0.63, "r²SCAN": 0.5, "r²SCAN+rVV10": 0.42, "RPBE": 0.82}, "end": {"HSE06": 0.4, "HISS": 0.3, "LC-ωPBE": 0.37, "r²SCAN": 0.39, "r²SCAN+rVV10": 0.29, "RPBE": 0.74}}, "eV over the neutral passivated site alone and a free H atom": {"start": {"HSE06": -0.11, "HISS": -0.05, "LC-ωPBE": -0.04, "r²SCAN": -0.29, "r²SCAN+rVV10": -0.36, "RPBE": -0.19}, "top": {"HSE06": 0.29, "HISS": 0.36, "LC-ωPBE": 0.4, "r²SCAN": 0.11, "r²SCAN+rVV10": 0.04, "RPBE": 0.32}, "end": {"HSE06": 0.13, "HISS": 0.12, "LC-ωPBE": 0.14, "r²SCAN": -0.01, "r²SCAN+rVV10": -0.08, "RPBE": 0.24}}, "reaction_energy_between_the_separated_parts_eV": {"HSE06": 0.26, "HISS": 0.19, "LC-ωPBE": 0.23, "r²SCAN": 0.39, "r²SCAN+rVV10": 0.37, "RPBE": 0.5}, "agreement_of_the_functionals": {"spread_of_the_barrier": "0.11 eV, or 27% of HSE06's barrier", "all_give_the_reaction_energy_one_sign": true}, "paths": {"HSE06": {"distance_along_it_angstrom": [0.0, 0.32, 1.0, 1.51, 2.04, 2.72, 3.39], "uncorrected_energy_eV": [0.0, 0.01, 0.03, 0.13, 0.41, 0.26, 0.24], "lengths_angstrom": {"Si123–H281": [2.59, 2.65, 2.36, 2.06, 1.57, 1.46, 1.46], "H281–H282": [0.75, 0.74, 0.75, 0.77, 1.14, 1.96, 2.27]}}, "r²SCAN": {"distance_along_it_angstrom": [0.0, 0.48, 0.89, 1.3, 1.69, 2.22, 2.91], "uncorrected_energy_eV": [0.0, 0.01, 0.07, 0.19, 0.4, 0.31, 0.29], "lengths_angstrom": {"Si123–H281": [2.56, 2.43, 2.22, 1.95, 1.58, 1.47, 1.46], "H281–H282": [0.75, 0.75, 0.76, 0.79, 1.14, 1.79, 2.2]}}}, "hydrogen's_vibrations_in_r²SCAN": {"moving_atoms_with_all_others_held": ["H281", "H282"], "harmonic_modes_per_cm": {"start": [189, 240, 308, 331, 399, 4277], "top": ["1034i", 267, 315, 806, 963, 1410], "end": [139, 179, 443, 813, 845, 2290], "H₂ in the gas": [4437]}, "zero_point_energy_to_add_eV": {"barrier": {"H": -0.123, "D": -0.087}, "top_over_H₂_in_the_gas": {"H": -0.04, "D": -0.03}, "reverse_barrier": {"H": -0.059, "D": -0.042}, "reaction_energy": {"H": -0.064, "D": -0.045}}}, "rates": {"about": "Estimates as (kT/h) exp(−barrier/kT), with any zero-point term above, and with no entropy or tunnelling. They are for atoms that already lie as at that end, so the supply of a reactant isn't in them. A barrier under 0.15 eV has none, nor has a path with no top between its ends, or an end that is held or that lies over a dip. The isotope ratio is from the harmonic partition functions of the modes above. An error of 0.1 eV is a factor of 18 at 125 °C, and of 6 at 400 °C.", "forward at 125 °C": {"log10_per_second": {"HSE06": 9.3, "HISS": 9.2, "LC-ωPBE": 8.9, "r²SCAN": 9.4, "r²SCAN+rVV10": 9.3, "RPBE": 8.0}, "spread_in_decades": 1.4, "rate_over_that_with_D_for_every_moving_H": 4.6}, "forward at 400 °C": {"log10_per_second": {"HSE06": 11.0, "HISS": 10.9, "LC-ωPBE": 10.8, "r²SCAN": 11.1, "r²SCAN+rVV10": 11.0, "RPBE": 10.2}, "spread_in_decades": 0.9, "rate_over_that_with_D_for_every_moving_H": 2.9}, "reverse at 125 °C": {"log10_per_second": {"HISS": 10.5, "LC-ωPBE": 10.4}, "spread_in_decades": 0.1, "rate_over_that_with_D_for_every_moving_H": 2.2}, "reverse at 400 °C": {"log10_per_second": {"HISS": 11.7, "LC-ωPBE": 11.6}, "spread_in_decades": 0.1, "rate_over_that_with_D_for_every_moving_H": 1.7}}, "electrons_in_HSE06": {"gap of Si, eV": 1.13, "start": {"iao_charges": {"H281": -0.02, "H282": 0.01, "Si123": 1.4}, "hirshfeld_spins": {"Si123": 0.64}, "localised orbitals over the valence edge of Si": [{"eV": -0.53, "spin": "up", "filling": 1.0, "largest_shares": {"Si123": 0.53, "H281": 0.1, "O270": 0.09}}]}, "top": {"iao_charges": {"H281": -0.12, "H282": -0.02, "Si123": 1.54}, "hirshfeld_spins": {"H282": 0.52, "Si123": 0.21, "H281": 0.09}, "localised orbitals over the valence edge of Si": [{"eV": -0.24, "spin": "up", "filling": 1.0, "largest_shares": {"H282": 0.46, "H281": 0.18, "Si123": 0.14}}]}, "end": {"iao_charges": {"H281": -0.15, "H282": 0.0, "Si123": 1.55}, "hirshfeld_spins": {"H282": 0.8}}}, "ends_in_HSE06": {"start": [{"atom": "H281", "bonds_angstrom": {"H282": 0.747}}, {"atom": "H282", "bonds_angstrom": {"H281": 0.747}}, {"atom": "Si123", "bonds_angstrom": {"O197": 1.635, "O191": 1.644, "O270": 1.665}, "bond_angles_degrees": [108.2, 110.7, 110.8]}], "end": [{"atom": "H281", "bonds_angstrom": {"Si123": 1.46}}, {"atom": "H282", "bonds_angstrom": {}}, {"atom": "Si123", "bonds_angstrom": {"H281": 1.46, "O197": 1.631, "O191": 1.638, "O270": 1.656}, "bond_angles_degrees": [107.5, 108.0, 108.1, 110.6, 111.3, 111.4]}]}, "near_atoms_in_HSE06_angstrom": {"start": {"H282": [0.42, -0.31, -0.69], "H281": [-0.02, 0.1, -0.25], "Si123": [-2.3, 1.26, 0.12], "O252": [1.27, -0.92, 2.21], "O209": [2.12, 1.78, 0.03], "O246": [0.42, -2.32, -1.94], "O245": [0.11, 2.76, -1.36], "O242": [-0.22, -3.1, 0.56], "O191": [-3.17, -0.13, 0.03], "O270": [-2.31, 2.06, -1.34], "O280": [3.19, -1.19, 0.41], "Si131": [1.65, 2.92, -1.01], "Si145": [0.41, -3.53, -0.86], "O188": [-0.59, 0.3, 3.7], "Si118": [-0.33, -1.92, -3.33], "O197": [-2.91, 2.26, 1.26], "O218": [0.16, -0.45, -3.85], "Si141": [-1.34, 3.29, -1.79], "Si5": [-4.52, -0.51, -0.79], "O190": [-4.99, 0.94, -1.36], "Si110": [-4.02, 3.43, 1.44], "O243": [-4.93, 3.33, 0.07]}, "top, those over 0.1 Å from the start": {"H282": [0.0, 0.0, 0.0], "H281": [-0.86, 0.7, 0.28]}, "end, those over 0.1 Å from the start": {"H282": [0.53, -0.02, -0.95], "H281": [-0.94, 0.88, 0.54]}}, "other_routes_in_r²SCAN": ["Its top lies 0.02 eV over the given one's."], "run_times": ["r²SCAN relaxation in our DFT code (280 atoms): 58 s on 16 vCPUs (AMD EPYC).", "r²SCAN single point with a search for lower states in our DFT code, 5 runs (279 to 281 atoms): 129 to 396 s each on 16 vCPUs (AMD EPYC, Intel Xeon).", "sketches of the reaction's routes from a model of springs: 3 s on 2 vCPUs (AMD EPYC).", "searches for saddles and their ends with a learned potential, and not DFT (281 atoms): 26 s on one shared H100.", "r²SCAN single point in our DFT code, 2 runs (281 atoms): 91 to 342 s each on 16 vCPUs (AMD EPYC, Intel Xeon).", "r²SCAN relaxation of a reaction's end in our DFT code, 5 runs (279 to 281 atoms): 352 to 551 s each on 16 vCPUs (AMD EPYC 9755, Intel Xeon).", "r²SCAN elastic band in our DFT code, 2 runs (281 atoms): 2,259 to 2,662 s each on 32 vCPUs (AMD EPYC 9755).", "HSE06 relaxation in our DFT code (280 atoms): 356 s on 16 vCPUs (AMD EPYC).", "HSE06 single point with a search for lower states in our DFT code, 5 runs (279 to 281 atoms): 38 to 40 s each on one H100.", "HSE06 relaxation of a reaction's end in our DFT code (281 atoms): 741 s on 32 vCPUs (AMD EPYC 9755).", "HSE06 relaxation of a reaction's end in our DFT code, 2 runs (279 to 281 atoms): 19 to 24 s each on one H100.", "HSE06 elastic band in our DFT code (281 atoms): 218 s on one H100.", "HISS single point with a search for lower states in our DFT code, 4 runs (279 to 281 atoms): 52 to 58 s each on one H100.", "HISS single point with a search for lower states in our DFT code (280 atoms): 61 s on one H200.", "RPBE single point with a search for lower states in our DFT code, 5 runs (279 to 281 atoms): 82 to 379 s each on 16 vCPUs (AMD EPYC, Intel Xeon).", "r²SCAN+rVV10 single point with a search for lower states in our DFT code, 5 runs (279 to 281 atoms): 128 to 648 s each on 16 vCPUs (AMD EPYC, Intel Xeon).", "LC-ωPBE single point with a search for lower states in our DFT code, 4 runs (279 to 281 atoms): 83 to 88 s each on one H100.", "LC-ωPBE single point with a search for lower states in our DFT code (280 atoms): 78 s on one H200.", "r²SCAN displacements of hydrogen in our DFT code, 3 runs (281 atoms): 937 to 1,881 s each on 16 vCPUs (Intel Xeon)."]}